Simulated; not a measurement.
{"formula": "LaCu2SiP", "space_group": "I4mm", "property": "electric field gradients and quadrupole couplings", "method": {"name": "r²SCAN", "program": "dft", "known_error": "In our tests on 74 crystals, 83 quadrupole couplings of various elements lay typically 10% from the measured ones, and within 25% four times in five, though small ones can be far off."}, "notes": ["The gradients are for atoms at rest. Vzz is the tensor's principal value of largest size. A coupling is the size of eQVzz/h, for the isotope's tabulated quadrupole moment Q (Stone, IAEA, INDC(NDS)-0833, 2021)."], "caution": "Some of these results are doubtful; see the notes after them.", "values": {"sites": {"La": {"Vzz_1e21_V_per_m2": 1.54, "asymmetry": 0.0, "isotope": "139La", "quadrupole_coupling_size_MHz": 7.67, "highest_NQR_line_MHz": 1.64}, "Cu": {"Vzz_1e21_V_per_m2": 1.34, "asymmetry": 0.45, "Vzz_axis": "at right angles to c", "isotope": "63Cu", "quadrupole_coupling_size_MHz": 7.15, "highest_NQR_line_MHz": 3.69}, "Si": {"Vzz_1e21_V_per_m2": 4.8, "asymmetry": 0.0}, "P": {"Vzz_1e21_V_per_m2": 5.38, "asymmetry": 0.0}}}, "structure": {"cell": {"a": 4.158, "c": 9.684}, "sites": [["La", "2a", 0, 0, 0], ["Cu", "4b", 0, 0.5, 0.2502], ["Si", "2a", 0, 0, 0.3696], ["P", "2a", 0, 0, 0.6116]], "relaxed_in": "r²SCAN", "starting_structure": "a calculated one from the Open Quantum Materials Database"}, "ground_state": {"method": "r²SCAN", "program": "dft", "energy_above_hull_meV_per_atom": 62, "magnetic_order": "none"}, "notes_on_the_results": {"notes": ["By Löwdin's projections, Cu's d orbitals hold 9.71 electrons, and dxy + dx²−y² − (dxz + dyz)/2 − dz² is −0.03, with z along the axis of Vzz. These counts move charge from anions to cations, so they compare only between sites with like neighbours, and to about 0.03 electron. A positive imbalance makes Vzz more positive, but uneven p orbitals, which aren't counted, often outweigh it.", "At La, Si and P, a coarser mesh of k-points may change the gradient by up to a quarter, or by 0.04 × 10²¹ V/m² where it is small."]}, "run_times": {"this_property": ["r²SCAN single point with electric field gradients, 2 runs (5 atoms): 22 s (2,304 k-points) and 36 s (4,800 k-points) on 4 vCPUs (AMD EPYC).", "r²SCAN single point (5 atoms, 1,125 k-points): 23 s on 4 vCPUs (AMD EPYC).", "Together these used 5.4 vCPU-minutes."]}}